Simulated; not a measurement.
{"formula": "BaV2(P2O7)2", "space_group": "P-1", "property": "orbital make-up of the electronic states", "method": {"name": "r²SCAN+U (U = 1 eV on V), with Löwdin's projections of the states", "program": "our DFT code", "known_error": "In our tests on eleven compounds of Cr to Ni, VASP's U, which acts on other orbitals than our DFT code's, gave the d states 1 to 9 points more of the valence edge, in one made the lowest empty state another band's, and moved the d states' centre up by up to 0.4 eV and the anion's p down by up to 0.6 in the five where those were compared, while another choice of orbitals often changes a share by 10 to 60% of itself."}, "notes": ["Our DFT code projects the states on free atoms' orbitals, made orthogonal by Löwdin's method, and our own script averages over energy, so counts and shares are approximate.", "A shell's centre is the mean energy of the middle 80% of its filled states, over all its element's atoms, and its marks are the means around their 10% and 90% points. Its count includes its share of the bonds, so a formally empty shell has one too.", "What a shell has below the lowest energy that is counted, as in the 2s bands of N, O and F, is left out, so its count can be short.", "Energies are from the valence-band top, and states are counted down to −12 eV, or −17 for Ba 5p. A shell may have gaps between its marks, so its centre is a mean and needn't be a level. Weight in a distant band can pull a mark far out, and the centre too.", "The U lowers the filled states of the shell that it acts on and raises the empty ones, so these figures depend on its size.", "The shares of the highest filled and the lowest empty state are means over any states that are degenerate with them. Those within 0.3 eV can differ, since a flatter band nearby can outweigh that state.", "The rest of the states lies in shells that aren't named, such as most elements' outer s, or in no orbital, as between the atoms. Most metals' empty p shells aren't projected on, so their neighbours' counts and shares take in part of that weight.", "The empty d shell of Ba is projected on for the shares, and not for the counts.", "The d shell of Ba is wide enough to take in part of the neighbours' states, so its weight in the filled states can be too high.", "These states are calculated without spin–orbit coupling, which would split Ba 5p.", "The remaining notes are on the crystal's structure and ground state.", "In our tests on oxides, the gap in r²SCAN with a U missed measured ones by 0.5 eV on average, and was about as often too wide as too narrow.", "r²SCAN+U can choose the wrong magnetic order, or give one to a crystal that really has none."], "caution": "The crystal's structure or ground state is in some doubt; see the notes after the results.", "structure": {"cell": {"a": 6.157, "b": 6.31, "c": 7.911, "alpha": 96.44, "beta": 101.25, "gamma": 105.71}, "sites": [["Ba", "1a", 0, 0, 0], ["V", "2i", 0.3788, 0.6945, 0.2296], ["P", "2i", 0.1855, 0.47, 0.8096], ["P", "2i", 0.4791, 0.2467, 0.334], ["O", "2i", 0.0626, 0.6764, 0.2612], ["O", "2i", 0.2175, 0.6462, 0.9674], ["O", "2i", 0.2611, 0.6011, 0.6589], ["O", "2i", 0.3107, 0.3609, 0.2429], ["O", "2i", 0.3356, 0.3144, 0.8463], ["O", "2i", 0.4326, 0.0233, 0.2175], ["O", "2i", 0.4719, 0.2314, 0.5209]], "relaxed_in": "r²SCAN+U (U = 1 eV on V)", "starting_structure": "a calculated one from the Materials Project"}, "values": {"filled_shells": {"Ba 5p": {"electrons_per_atom": 6.0, "centre_eV": -12.25, "lower_mark_eV": -12.3, "upper_mark_eV": -11.3}, "V 3d": {"electrons_per_atom": 3.0, "centre_eV": -2.35, "lower_mark_eV": -7.1, "upper_mark_eV": -0.2}, "P 3p": {"electrons_per_atom": 1.1, "centre_eV": -6.98, "lower_mark_eV": -9.9, "upper_mark_eV": -4.0}, "O 2p": {"electrons_per_atom": 5.0, "centre_eV": -4.65, "lower_mark_eV": -8.2, "upper_mark_eV": -2.5}}, "shares_within_0.3_eV_of_the_valence_band_top_percent": {"V 3d": 75, "O 2p": 22, "P 3p": 1, "the rest": 2}, "shares_within_0.3_eV_of_the_conduction_band_bottom_percent": {"V 3d": 86, "O 2p": 11, "P 3p": 1, "the rest": 2}, "shares_of_the_highest_filled_state_percent": {"V 3d": 69, "O 2p": 29, "the rest": 2}, "shares_of_the_lowest_empty_state_percent": {"V 3d": 86, "O 2p": 9, "P 3p": 2, "Ba 5d": 1, "the rest": 2}, "other_spins_edge_below_the_valence_band_top_eV": 1.88, "other_spins_edge_above_the_conduction_band_bottom_eV": 1.27, "top_and_bottom_have_opposite_spins": false}, "ground_state": {"method": "r²SCAN+U", "program": "our DFT code", "energy_above_hull_meV_per_atom": 0, "magnetic_order": "ferromagnetic", "kind_of_order_is_decided_in_this_method": false}, "notes_on_the_results": {"notes": ["The highest energy at which Ba 5p holds most of the states is −12.14 eV, and the next band begins 0.55 eV above that.", "The remaining notes are on the crystal's structure and ground state.", "The magnetic order is undecided, since the lowest states are too close to rank with confidence.", "The gap depends on the order: in r²SCAN+U and on the same k-points, another state, with opposed spins and no net moment, has a gap that is 0.18 eV wider.", "The electrons with a U may settle in several states, and this is the lowest that a search found in this cell."]}, "run_times": {"this_property": ["Our DFT code, r²SCAN+U single point with density of states, 2 runs (21 atoms, 100 k-points, 800-point k-mesh for the density of states, spin-polarised): 98 s to 2.0 min each on 16 vCPUs (AMD EPYC).", "Of these, the runs added for the analysis of the shells used 26 vCPU-minutes.", "Of these, the runs added for the analysis of the band edges used 32 vCPU-minutes."]}}